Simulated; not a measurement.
{"formula": "Ca2RuIrO6", "space_group": "C2/m", "property": "relaxed structure and formation energy", "method": {"name": "r²SCAN", "program": "Our DFT code, and our DFT code for spin–orbit coupling, in r²SCAN's locally collinear form", "known_error": "On oxides and halides in our tests, it missed measured formation enthalpies by 0.07 eV per atom and volumes by 1% on average. Its competing phases and elements may have used one too. Put on one zero, their energies agreed within 0.13 meV per atom in nine of ten, but about one magnetic run in fifty ended in another state."}, "notes": ["A learned potential took the relaxation's first steps, and DFT finished it. No distortion of lower symmetry was looked for, except any that an order of spins or orbitals brings, so the crystal may be unstable against one.", "The values with spin–orbit coupling rest on a further run, with no atom moved and the spins started along c. All the others leave it out. In our tests on six compounds, our DFT code and VASP differed by 0.01 eV per atom on average in the coupling's effect on the formation energy.", "The hull is built from a list of measured and predicted phases of these elements, in the same method. Most of those were relaxed by a learned potential and then loosely by DFT, which in a few left the potential's cell as it was.", "In our tests the cohesive energies of 22 transition metals missed by 0.4 eV per atom on average, and a compound carries its elements' errors in proportion.", "A label such as O1 counts that element's sites, in the structure's order.", "The formation energy is relative to fcc Ca, hcp Ru, fcc Ir and O₂ molecules.", "Our list of phases has no other structure of this formula, so none was compared.", "Its gap is called direct or indirect in the zone of the magnetic cell, which is twice as large as the crystal's primitive cell and folds its bands.", "Its two gaps alone don't show whether spin–orbit coupling has inverted the bands.", "The magnetic orders were compared without spin–orbit coupling, which is strong on Ru and Ir, and can change which is lowest.", "r²SCAN can choose the wrong magnetic order, or give one to a crystal that really has none."], "caution": "Some of these results are doubtful; see the notes after them.", "values": {"formation_energy_eV_per_atom": -1.982, "energy_above_hull_meV_per_atom": 6, "cohesive_energy_eV_per_atom": 5.44, "band_gap_eV": 0.16, "gap_is_direct": false, "least_direct_gap_eV": 0.28, "density_g_per_cm3": 6.94, "volume_Å3_per_atom": 11.23, "magnetic_order": "antiferromagnetic", "kind_of_order_is_decided_in_this_method": true, "net_moment_μB_per_formula_unit": 0.0, "formation_energy_with_spin_orbit_eV_per_atom": -1.993, "band_gap_with_spin_orbit_eV": 0.28, "dimensions_of_bonding": 3, "is_polar": false, "nearest_neighbours_Å": {"Ru–O": 1.95, "Ir–O": 1.97, "Ca–O": 2.34}, "neighbours": {"Ca": "8 O at 2.34 to 2.51 Å [1 more O at 3.16 Å]", "Ru": "6 O (2 at 1.95 and 4 at 2.04 Å) [RuO₆ octahedron, angles 79 to 101°]", "Ir": "6 O (2 at 1.97 and 4 at 2.03 Å) [IrO₆ octahedron, angles 78 to 102°]", "O1": "1 Ru at 1.95 Å, 1 Ir at 1.97 Å (Ru–O–Ir 137°) and 2 Ca at 2.34 Å", "O2": "2 Ir at 2.03 Å (102° apart) and 3 Ca (2 at 2.47 and 1 at 2.51 Å)", "O3": "2 Ru at 2.04 Å (101° apart) and 3 Ca (2 at 2.44 and 1 at 2.50 Å)"}, "shortest_distances_of_other_pairs_Å": {"Ca–Ru": 3.03, "Ca–Ir": 3.04, "Ca–Ca": 3.16, "Ru–Ru": 3.16, "Ir–Ir": 3.16, "Ru–Ir": 3.64}, "lowest_mixture_of_other_formulas": [{"formula": "CaIrO3", "space_group": "Cmcm", "share_of_atoms": 0.5, "formation_energy_eV_per_atom": -1.9, "structure_is_from": "the Materials Project"}, {"formula": "CaRuO3", "space_group": "Pnma", "share_of_atoms": 0.5, "formation_energy_eV_per_atom": -2.075, "structure_is_from": "the Materials Project"}], "energy_above_that_mixture_meV_per_atom": 6}, "structure": {"cell": {"a": 9.762, "b": 3.158, "c": 7.287, "beta": 90.13}, "sites": [["Ca", "4i", 0.249, 0, 0.7519], ["Ru", "2a", 0, 0, 0], ["Ir", "2c", 0, 0, 0.5], ["O", "4i", 0.0743, 0, 0.2486], ["O", "4i", 0.3736, 0, 0.4517], ["O", "4i", 0.3732, 0, 0.052]], "relaxed_in": "r²SCAN", "before_relaxation": {"source": "a calculated one, made by putting other elements into a structure from the Materials Project or the Crystallography Open Database and relaxing it with the learned potential PET-OMat", "space_group": "C2/m", "cell": {"a": 9.828, "b": 3.193, "c": 7.324, "beta": 90.12}, "sites": [["Ca", "4i", 0.2498, 0, 0.7523], ["Ru", "2a", 0, 0, 0], ["Ir", "2c", 0, 0, 0.5], ["O", "4i", 0.0741, 0, 0.2473], ["O", "4i", 0.3734, 0, 0.4503], ["O", "4i", 0.3746, 0, 0.0535]]}}, "notes_on_the_results": {"notes": ["Through its 8 O, Ca shares faces with 2 Ca, edges with 4 Ca, 3 Ru and 3 Ir, and corners with 2 Ru and 2 Ir. Through its 6 O, Ru shares edges with 6 Ca and 2 Ru, and corners with 4 Ca and 2 Ir. Through its 6 O, Ir shares edges with 6 Ca and 2 Ir, and corners with 4 Ca and 2 Ru.", "In its magnetic order, a distortion strains the crystal by up to 0.5% and shifts atoms by up to 0.02 Å, which is averaged out in the structure that is given. Before that averaging, Ir has 6 O (2 at 1.97, 2 at 2.02 and 2 at 2.05 Å).", "Without a U, the gap in r²SCAN of a compound with moments on an open d shell can be several times too narrow.", "The two runs' gaps are 0.28 eV with the coupling and 0.18 eV without it. The gap with the coupling is given as it stands, so its difference from the ground state's own gap includes the change of PAW data. With the coupling, single spins ended up to 25° from their starting order and axis, so its changes include that. The spins' common axis was held where it started, and another may be lower in energy.", "With spin–orbit coupling, Ir's spin density can point many ways within each atom, and r²SCAN has no unique form for that. The run with it takes the locally collinear form, which follows the spin's direction at each point. The gap and Ir's spin can depend strongly on that choice, and on the code. The projected form, which is our DFT code's default and takes only the spin along one axis, tends to give narrower gaps, and the multicollinear form wider ones. None is known to be the most accurate. We haven't tested this form's energies or densities of states against another code."]}, "run_times": {"relaxation_and_ground_state": ["The learned potential PET-MAD, first guess at the structure, which DFT may not use (10 atoms): 17 s on 4 vCPUs (AMD EPYC).", "Our DFT code, r²SCAN single point, 2 runs (10 atoms): 11 s (96 k-points, spin-polarised) and 11 s (288 k-points, light settings) on 4 vCPUs (AMD EPYC).", "Our DFT code, r²SCAN single point, 16 runs (spin-polarised): from 8 s (10 atoms, 288 k-points, light settings) to 45 s (20 atoms, 192 k-points) on 16 vCPUs (AMD EPYC), summing to 5.2 min.", "Our DFT code, r²SCAN relaxation, 4 runs (spin-polarised): from 13 s (10 atoms, 400 k-points, 6 steps) to 85 s (20 atoms, 180 k-points, 14 steps) on 16 vCPUs (AMD EPYC), summing to 2.6 min.", "Our DFT code, r²SCAN single point with band energies, 3 runs (20 atoms, 192 k-points, spin-polarised): from 25 s (bands at 15 k-points) to 61 s (bands at 275 k-points) on 16 vCPUs (AMD EPYC), summing to 1.9 min.", "Our DFT code, r²SCAN single point with band energies (20 atoms, 60 k-points, bands at 14 k-points, spin-polarised): 94 s on 4 vCPUs (Intel Xeon).", "Our DFT code, r²SCAN+SOC single point with band energies (20 atoms, 60 k-points, bands at 14 k-points, with a search for the band edges over many further k-points): 8.4 min on 4 vCPUs (Intel Xeon).", "Together these used 3.3 vCPU-hours."]}}